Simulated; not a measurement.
{"formula": "Pt2Au13", "space_group": "P-1", "property": "Mössbauer parameters", "of": {"nucleus": "197Au"}, "method": {"name": "r²SCAN", "program": "dft", "known_error": "Those of linear gold(I) were 11 to 38% too small, and those of square-planar gold(III) up to 1.9 mm/s off, most of all where the measured one is near zero."}, "notes": ["Spin–orbit coupling is left out, which can move the gradients at and beside Pt and Au. In our tests it moved some heavy elements' by next to nothing, and Bi's in Bi₂Se₃ by over half.", "Where the asymmetry is near 1, the signs and Vzz's axis say little."], "caution": "Some of these results are doubtful; see the notes after them.", "structure": {"cell": {"a": 4.995, "b": 7.121, "c": 7.649, "alpha": 107.45, "beta": 95.95, "gamma": 90.65}, "sites": [["Pt", "2i", 0.0661, 0.1306, 0.3993], ["Au", "1a", 0, 0, 0], ["Au", "2i", 0.1329, 0.2618, 0.7937], ["Au", "2i", 0.1985, 0.3951, 0.1994], ["Au", "2i", 0.2637, 0.5303, 0.5984], ["Au", "2i", 0.3325, 0.6633, 0.0018], ["Au", "2i", 0.3967, 0.8013, 0.4034], ["Au", "2i", 0.4663, 0.9311, 0.7988]], "relaxed_in": "r²SCAN", "starting_structure": "a calculated one from the Alexandria database"}, "values": {"sites": {"Au1": {"isomer_shift_mm_per_s": null, "quadrupole_splitting_mm_per_s": -0.71, "Vzz_1e21_V_per_m2": -6.61, "asymmetry": 0.31, "Vzz_axis": "towards a neighbouring Pt"}, "Au2": {"isomer_shift_mm_per_s": null, "quadrupole_splitting_mm_per_s": -0.42, "Vzz_1e21_V_per_m2": -3.45, "asymmetry": 0.94, "Vzz_axis": "at 26° to its shortest bond (to Pt)"}, "Au3": {"isomer_shift_mm_per_s": null, "quadrupole_splitting_mm_per_s": -0.4, "Vzz_1e21_V_per_m2": -3.75, "asymmetry": 0.05, "Vzz_axis": "along its bonds to Au and Pt"}, "Au4": {"isomer_shift_mm_per_s": null, "quadrupole_splitting_mm_per_s": -0.35, "Vzz_1e21_V_per_m2": -3.28, "asymmetry": 0.35, "Vzz_axis": "at 87° to its shortest bond (to Au)"}, "Au5": {"isomer_shift_mm_per_s": null, "quadrupole_splitting_mm_per_s": -0.13}, "Au6": {"isomer_shift_mm_per_s": null, "quadrupole_splitting_mm_per_s": -0.53, "Vzz_1e21_V_per_m2": -4.9, "asymmetry": 0.32, "Vzz_axis": "at 36° to its shortest bond (to Pt)"}, "Au7": {"isomer_shift_mm_per_s": null, "quadrupole_splitting_mm_per_s": -0.53, "Vzz_1e21_V_per_m2": -4.65, "asymmetry": 0.64, "Vzz_axis": "at 87° to its shortest bond (to Au)"}}}, "ground_state": {"method": "r²SCAN", "program": "dft", "energy_above_hull_meV_per_atom": 8, "magnetic_order": "none"}, "notes_on_the_results": {"notes": ["The parameters are for atoms at rest. Velocities are for the γ ray of 77.3 keV. The splitting has the sign of eQVzz, for the ground level's tabulated quadrupole moment Q of +547 mb (Stone, IAEA, INDC(NDS)-0833, 2021). A site's number counts its element's sites in the structure's order.", "At Au1 the isomer shift comes out as −0.85 mm/s.", "At Au1, a coarser mesh of k-points changes the quadrupole splitting by 0.04 mm/s.", "At Au2 the isomer shift comes out as −0.80 mm/s.", "At Au2, a coarser mesh of k-points changes the quadrupole splitting by 0.05 mm/s.", "At Au3 the isomer shift comes out as −0.84 mm/s.", "At Au3, a coarser mesh of k-points changes the quadrupole splitting by 0.05 mm/s.", "At Au4 the isomer shift comes out as −0.95 mm/s.", "At Au4, a coarser mesh of k-points changes the quadrupole splitting by 0.06 mm/s.", "At Au5 the isomer shift comes out as −0.96 mm/s.", "At Au5, a coarser mesh of k-points changes the quadrupole splitting by 0.05 mm/s.", "So its gradient, in 10²¹ V/m², isn't given as a value: Vzz = −1.11 at 16° to its shortest bond (to Au) and η = 0.75.", "At Au6 the isomer shift comes out as −0.86 mm/s.", "At Au6, a coarser mesh of k-points changes the quadrupole splitting by 0.04 mm/s.", "At Au7 the isomer shift comes out as −0.86 mm/s.", "At Au7, a coarser mesh of k-points changes the quadrupole splitting by 0.04 mm/s.", "By Löwdin's projections in the DFT code, Au1's d orbitals hold 9.75 electrons, and dxy + dx²−y² − (dxz + dyz)/2 − dz² is +0.01, with z along the axis of Vzz; Au6's d orbitals hold 9.75 electrons, and dxy + dx²−y² − (dxz + dyz)/2 − dz² is +0.01, with z along the axis of Vzz; Au7's d orbitals hold 9.76 electrons, and dxy + dx²−y² − (dxz + dyz)/2 − dz² is +0.01, with z along the axis of Vzz. These counts move charge from anions to cations, so they compare only between sites with like neighbours, and to about 0.03 electron. A positive imbalance makes Vzz more positive, but uneven p orbitals, which aren't counted, often outweigh it.", "The isomer shift is against a source in Pt, from the density at the nucleus by a straight line that is fitted to the measured shifts of 12 sites. It misses those by nearly a fifth of their range, so the shift isn't given as a value."]}, "run_times": {"this_property": ["r²SCAN single point with electric field gradients (15 atoms, 792 k-points): 1.7 min on 16 vCPUs (Intel Xeon).", "r²SCAN single point with electric field gradients on a coarser k-mesh as a check (15 atoms, 350 k-points): 60 s on 16 vCPUs (Intel Xeon).", "r²SCAN single point (15 atoms, 350 k-points): 76 s on 16 vCPUs (Intel Xeon).", "Together these used 64 vCPU-minutes."]}}